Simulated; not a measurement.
{"formula": "Li2USe3", "space_group": "Cmmm", "property": "effective masses", "method": {"name": "r²SCAN without spin–orbit coupling or phonons, as the bare bands' conductivity masses, averaged over each edge's carriers at 300 K", "program": "The DFT code and BoltzTraP2 26.3.1"}, "notes": ["A carrier's mass is the harmonic mean over directions.", "The distance to the next band is the least at one k-point, among the states within 0.1 eV of the edge.", "The masses are averaged over magnetic domains.", "The moments are held in their order, which a real crystal may have lost at 300 K. Another order, even of nearly the same energy, can halve or double a heavy mass.", "The magnetic cell is 4 times as large as the crystal's primitive cell. That folds the bands, so the next band can be the same one, brought from another wavevector.", "In reality an actinide's 5f bands are much changed by spin–orbit coupling and by correlation, which are left out, so the figures for any edge that is made of them are only a rough guide.", "The remaining notes are on the crystal's structure and ground state.", "A partly filled 5f shell has several states in r²SCAN, and a calculation can end in one that is up to 0.1 eV per atom above the lowest, with another gap and another ranking of the magnetic orders.", "The ground state's moments on uranium are the spins alone, without the orbital moments that spin–orbit coupling brings. The real moments on uranium, and their order, may be quite different, or they may vanish.", "r²SCAN puts the filled 5f levels of uranium too high and the empty ones too low, so the real gap may be much wider than r²SCAN's.", "r²SCAN can choose the wrong magnetic order, or give one to a crystal that really has none."], "caution": "Some of these results are doubtful; see the notes after them.", "values": {"electron_mass_mₑ": 8.6, "electron_masses_by_direction_mₑ": {"along a": 4.9, "along c": 8.5, "along b": 42}, "electron_density_of_states_mass_mₑ": 7.6, "effective_density_of_conduction_states_at_300_K_per_cm3": 5.3e+20, "distance_to_the_next_conduction_band_of_its_spin_eV": 0.07, "hole_mass_mₑ": 5.8, "hole_masses_by_direction_mₑ": {"along a": 3.6, "along c": 6.0, "along b": 13}, "hole_density_of_states_mass_mₑ": 5.4, "effective_density_of_valence_states_at_300_K_per_cm3": 3.2e+20, "distance_to_the_next_valence_band_of_its_spin_eV": 0.01}, "structure": {"cell": {"a": 5.703, "b": 12.466, "c": 4.23}, "sites": [["Li", "4i", 0, 0.1382, 0], ["U", "2c", 0.5, 0, 0.5], ["Se", "2d", 0, 0, 0.5], ["Se", "4i", 0, 0.3501, 0]], "relaxed_in": "r²SCAN", "starting_structure": "a calculated one from the Open Quantum Materials Database"}, "ground_state": {"method": "r²SCAN", "program": "dft", "energy_above_hull_meV_per_atom": 21, "magnetic_order": "antiferromagnetic"}, "notes_on_the_results": {"notes": ["Those differ slightly, which adds to the error of any difference between the runs, and can by itself fail a check.", "The gap of these bands, 0.68 eV, is well under HSE06's, 2.41, so their edges may be other states than the real ones, or have other shapes.", "The remaining notes are on the crystal's structure and ground state.", "The crystal lies 21 meV per atom above another structure of this formula, one built by analogy with a form of Li₂US₃, in space group C2/m.", "In its magnetic order, a distortion strains the crystal by up to 0.3%, which is averaged out in the structure that is given.", "The ground state's band edges weren't searched for again with spin–orbit coupling, so its gap with that may be too wide."], "on_the_method": {"known_error": "We have no test on magnets or on bands as narrow as its electrons' and holes', whose masses depend strongly on the functional, and whose real carriers often hop as small polarons."}}, "run_times": {"this_property": ["r²SCAN single point with band energies, 2 runs (24 atoms, 192 k-points, bands at 51 k-points, spin-polarised): 2.8 to 3.3 min each on 16 vCPUs (Intel Xeon).", "r²SCAN single point with band energies (24 atoms, 192 k-points, bands at 51 k-points, spin-polarised): 7.7 min on 16 vCPUs (Intel Xeon).", "r²SCAN single point with band energies, 4 runs (24 atoms, 192 k-points, spin-polarised): from 9.2 min (bands at 51 k-points) to 33 min (bands at 320 k-points) on 32 vCPUs, summing to 80 min.", "BoltzTraP2, band interpolation and Boltzmann transport (24 atoms, 16 bands, 312 irreducible k-points): 5 s on 4 vCPUs (Intel Xeon).", "Together these used 46 vCPU-hours."]}}